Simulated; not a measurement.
{"title": "The residual resistivity of Mo3Al (A15) with Al on sites of Mo, 6.2 for each 100 of all its sites, which is 8% of its Mo sites", "composition, at.%": {"Al": 31.2, "Mo": 68.8}, "the perfect crystal": "Mo3Al (A15), Pm-3n (223)", "series": ["The residual resistivity of Mo3Al (A15) with Al on sites of Mo", "The residual resistivity of Mo3Al (A15) with defects, about 6 for each 100 of all the crystal's sites", "The residual resistivity of aluminides with Al on sites of the other element, about 6 for each 100 of all the crystal's sites"], "method": "The Kubo–Greenwood formula, summed by our own script on the levels and velocities of plane-wave PAW DFT in VASP 6.6.1, in r²SCAN, PBEsol and LDA, all on structures that PBEsol relaxed at 400 eV on 2×2×2 k-points. Each method has one self-consistent run on each cell, on 8 other inequivalent k-points, at 400 eV, with a Gaussian smearing of 0.1 eV and the PBE PAW datasets Al and Mo. The runs have no spin, and no moments were tried. A periodic cell conducts perfectly by itself, so each one's conductivity, as a mean over directions, was summed with an added scattering rate η of 0.1 to 0.5 eV (a Lorentzian's half width), and fitted to 1/(ρ + aη) + cη. The result is the cells' mean ρ, and the extrapolation is our own. The atoms are at rest, so it leaves out phonons, as well as grain boundaries, surfaces, spin–orbit coupling and localisation beyond the cell.", "structures found by": "Three supercells of different shapes each had 48 Al and 144 Mo sites. In each, 12 random Mo atoms were replaced by Al. Each cell was shaken and relaxed on the learned potential PET-MAD, and PBEsol then relaxed its atoms and its cell. The disorder is frozen in, and wasn't annealed. We didn't calculate whether the crystal would hold so much, or would hold it in this form, so a real film may instead have other defects, clusters or a second phase.", "our tests": "We compared about 680 of our results with about 3 defects for each 100 sites, in PBEsol, with the dilute limit by another method and program, which they needn't match exactly. In hosts with ample carriers, about 530 defects with no spin gave a median of 0.99 times that limit, with four fifths between 0.78 and 1.22 times, and all between 0.3 and 2.5. Another 70 weak scatterers, whose limit is under 5 µΩ·cm, gave 0.8 to 2.3 times, and 34 that were run with spin 0.2 to 1.9. In semimetals and other hosts with few carriers, 46 gave 0.1 to 3.3 times. That leaves out the cases that we call unresolved and ten whose guests lay in another place, and no larger amount was compared. The functionals share these errors, so their spread is no bound on them.", "lab check": "This method narrowly passed its lab check on crystals. r²SCAN (or PBEsol, for three with moments) was off by a factor of 1.32 on average, where our limit for passing is 1.35, against the measured residual resistivities of 21 crystals with 2 to 26% of vacancies or solutes. It gave 0.6 to 1.3 times the measured value, but 3.5 times for one nitride whose perfect crystal is unstable. It put in the right order all ten pairs that differ only in amount, and whose measured values differ by over 20%. None had interstitials or exchanged atoms, and none was of NiAl, TiN, Ru, Mo, Rh or Ir.", "results": {"r²SCAN": {"the residual resistivity, in µΩ·cm": 129, "the same from each cell alone, µΩ·cm": [126, 126, 136], "the same from η of 0.2 to 0.6 eV, µΩ·cm": 132, "the same for the perfect crystal, which should give zero, µΩ·cm": 5.1, "states at the Fermi level, per eV and atom": 0.45, "the perfect crystal's states there": 0.4}, "PBEsol": {"the residual resistivity, in µΩ·cm": 128, "the same from each cell alone, µΩ·cm": [127, 123, 135], "the same from η of 0.2 to 0.6 eV, µΩ·cm": 131, "the same for the perfect crystal, which should give zero, µΩ·cm": 6.0, "states at the Fermi level, per eV and atom": 0.48, "the perfect crystal's states there": 0.4}, "LDA": {"the residual resistivity, in µΩ·cm": 128, "the same from each cell alone, µΩ·cm": [127, 122, 135], "the same from η of 0.2 to 0.6 eV, µΩ·cm": 130, "the same for the perfect crystal, which should give zero, µΩ·cm": 6.0, "states at the Fermi level, per eV and atom": 0.48, "the perfect crystal's states there": 0.4}}, "the methods' range, as % of their mean": 1, "the resistivity over the number of defects for each 100 of all the sites, µΩ·cm": {"r²SCAN": 21, "PBEsol": 20, "LDA": 20}, "the relaxed cells, in PBEsol": {"density, g/cm³": 8.33, "the perfect crystal's density, g/cm³": 8.84, "swelling over the perfect crystal with as many sites, % by volume (unsure by 0.5 points or more)": 0.4, "the largest principal strain of any cell against the perfect crystal, at equal volumes, % (unsure by up to 2 points)": 0.2, "rms move of the atoms from their sites, Å": 0.03, "shortest and typical distance from an atom of the first element to the nearest of the second, Å": {"Al–Al": [2.49, 2.74], "Al–Mo": [2.46, 2.72], "Mo–Mo": [2.31, 2.44]}}, "the first cell": {"vectors, Å": [[-0.007, -9.835, -9.84], [0.011, -9.834, 9.839], [-14.712, 0.003, -0.014]], "atoms, Å": [["Al", -9.82, -14.76, 0.0], ["Al", -7.36, -12.29, 2.44], ["Al", -7.35, -11.07, 0.0], ["Al", -9.81, -9.84, -4.92], ["Al", -7.32, -7.37, -2.45], ["Al", -9.65, -7.38, -3.68], ["Al", -9.78, -9.84, 0.01], ["Al", -7.35, -7.35, 2.43], ["Al", -9.8, -9.83, 4.91], ["Al", -7.35, -17.21, -2.45], ["Al", -9.81, -4.92, -4.91], ["Al", -7.35, -12.29, 7.37], ["Al", -9.8, -4.92, 0.01], ["Al", -7.35, -2.46, 2.45], ["Al", -9.81, -14.75, -4.93], ["Al", -7.35, -12.3, -2.45], ["Al", -9.83, -9.84, -9.84], ["Al", -7.38, -7.37, -7.38], ["Al", -4.9, -14.75, 0.0], ["Al", -2.44, -12.29, 2.44], ["Al", -4.91, -9.82, -4.92], ["Al", -2.44, -7.37, -2.47], ["Al", -4.88, -7.37, -3.7], ["Al", -4.91, -9.85, 0.0], ["Al", -2.44, -7.39, 2.44], ["Al", -3.67, -9.91, 2.4], ["Al", -4.95, -7.31, 3.66], ["Al", -4.9, -9.87, 4.91], ["Al", -2.46, -7.37, 7.37], ["Al", -4.89, -7.37, 6.16], ["Al", -4.9, -4.93, -4.92], ["Al", -2.44, -12.28, 7.37], ["Al", -4.89, -4.9, -0.01], ["Al", -2.45, -2.46, 2.45], ["Al", -4.91, -14.7, -4.92], ["Al", -2.46, -12.3, -2.47], ["Al", -4.91, -9.84, -9.84], ["Al", -2.52, -17.21, 2.44], ["Al", 0.0, -14.71, -0.03], ["Al", -12.26, -12.29, 2.46], ["Al", -14.71, -9.84, -4.92], ["Al", -12.22, -7.38, -2.39], ["Al", -12.26, -6.15, -4.93], ["Al", -12.26, -8.64, -4.93], ["Al", -14.69, -9.83, -0.02], ["Al", -12.25, -7.36, 2.46], ["Al", -14.68, -9.83, 4.9], ["Al", -12.27, -7.37, 7.34], ["Al", -0.01, -17.21, -1.27], ["Al", -14.71, -4.92, -4.93], ["Al", -12.25, -12.28, 7.35], ["Al", -12.24, -11.04, 4.91], ["Al", -14.7, -4.91, -0.02], ["Al", -12.26, -2.46, 2.44], ["Al", 0.0, -4.91, 4.91], ["Al", -12.26, -12.3, -2.46], ["Al", -0.01, -0.04, -0.02], ["Al", -12.25, -17.22, 2.39], ["Al", -0.01, -17.21, 1.22], ["Al", -0.16, -7.38, -6.12], ["Mo", -8.59, -14.75, 2.47], ["Mo", -6.13, -14.74, 2.47], ["Mo", -9.8, -12.31, 1.22], ["Mo", -9.82, -12.33, 3.68], ["Mo", -7.35, -13.59, -0.01], ["Mo", -8.58, -9.83, -2.44], ["Mo", -6.12, -9.82, -2.44], ["Mo", -9.8, -7.38, -1.18], ["Mo", -7.35, -6.13, -4.93], ["Mo", -7.35, -8.62, -4.93], ["Mo", -8.56, -9.82, 2.46], ["Mo", -6.18, -9.79, 2.44], ["Mo", -9.81, -7.38, 1.24], ["Mo", -9.78, -7.38, 3.7], ["Mo", -7.36, -6.12, -0.01], ["Mo", -7.35, -8.54, -0.01], ["Mo", -8.57, -9.83, 7.37], ["Mo", -6.12, -9.82, 7.38], ["Mo", -9.79, -7.37, 6.15], ["Mo", -9.82, -17.21, -1.25], ["Mo", -7.34, -6.15, 4.91], ["Mo", -7.35, -8.59, 4.92], ["Mo", -8.58, -4.92, -2.44], ["Mo", -6.12, -4.92, -2.45], ["Mo", -9.81, -12.3, 6.15], ["Mo", -9.81, -2.46, -1.23], ["Mo", -7.35, -11.08, 4.91], ["Mo", -7.36, -13.5, 4.91], ["Mo", -8.58, -4.91, 2.45], ["Mo", -6.13, -4.92, 2.44], ["Mo", -9.81, -2.45, 1.22], ["Mo", -9.81, -12.28, -6.16], ["Mo", -7.36, -1.23, -0.01], ["Mo", -7.35, -3.67, -0.01], ["Mo", -8.59, -14.75, -2.47], ["Mo", -6.13, -14.76, -2.46], ["Mo", -9.8, -12.29, -3.7], ["Mo", -9.79, -12.31, -1.24], ["Mo", -7.37, -11.08, -4.92], ["Mo", -7.35, -13.51, -4.91], ["Mo", -8.6, -9.84, -7.38], ["Mo", -6.14, -9.84, -7.38], ["Mo", -9.82, -17.22, 1.2], ["Mo", -9.86, -7.37, -6.21], ["Mo", -7.37, -15.99, 0.0], ["Mo", -7.37, -18.46, 0.0], ["Mo", -3.69, -14.75, 2.46], ["Mo", -1.23, -14.76, 2.45], ["Mo", -4.93, -12.3, 1.22], ["Mo", -4.91, -12.3, 3.7], ["Mo", -2.43, -11.07, -0.01], ["Mo", -2.45, -13.51, 0.0], ["Mo", -3.66, -9.82, -2.45], ["Mo", -1.22, -9.84, -2.46], ["Mo", -4.9, -7.38, -1.18], ["Mo", -2.46, -6.14, -4.93], ["Mo", -2.46, -8.61, -4.93], ["Mo", -1.17, -9.82, 2.46], ["Mo", -4.9, -7.38, 1.14], ["Mo", -2.42, -6.14, -0.01], ["Mo", -2.42, -8.6, 0.0], ["Mo", -3.68, -9.82, 7.38], ["Mo", -1.23, -9.81, 7.35], ["Mo", -4.9, -17.21, -1.18], ["Mo", -2.47, -6.15, 4.92], ["Mo", -2.42, -8.6, 4.9], ["Mo", -3.66, -4.92, -2.46], ["Mo", -1.21, -4.92, -2.47], ["Mo", -4.89, -12.3, 6.15], ["Mo", -4.9, -2.45, -1.24], ["Mo", -2.43, -11.08, 4.89], ["Mo", -2.43, -13.51, 4.91], ["Mo", -3.67, -4.93, 2.44], ["Mo", -1.22, -4.92, 2.45], ["Mo", -4.9, -2.46, 1.22], ["Mo", -4.91, -12.28, -6.16], ["Mo", -2.46, -1.24, -0.01], ["Mo", -2.45, -3.68, -0.01], ["Mo", -3.68, -14.77, -2.46], ["Mo", -1.23, -14.77, -2.48], ["Mo", -4.91, -12.28, -3.71], ["Mo", -4.91, -12.3, -1.26], ["Mo", -2.45, -11.08, -4.92], ["Mo", -2.46, -13.51, -4.93], ["Mo", -3.7, -9.83, -7.38], ["Mo", -1.24, -9.83, -7.39], ["Mo", -4.92, -17.21, 1.22], ["Mo", -4.94, -7.38, -6.2], ["Mo", -2.44, -15.98, -0.01], ["Mo", -2.44, -18.45, -0.01], ["Mo", -13.51, -14.75, 2.44], ["Mo", -11.04, -14.75, 2.49], ["Mo", -14.7, -12.29, 1.2], ["Mo", -14.7, -12.32, 3.67], ["Mo", -12.24, -11.07, -0.01], ["Mo", -12.26, -13.51, 0.0], ["Mo", -13.47, -9.84, -2.5], ["Mo", -11.02, -9.86, -2.43], ["Mo", -14.64, -7.37, -3.63], ["Mo", -14.69, -7.38, -1.23], ["Mo", -13.47, -9.82, 2.45], ["Mo", -11.03, -9.82, 2.46], ["Mo", -14.7, -7.37, 1.21], ["Mo", -0.01, -7.37, 3.67], ["Mo", -12.26, -6.14, 0.01], ["Mo", -12.25, -8.61, 0.02], ["Mo", -13.49, -9.81, 7.35], ["Mo", -11.01, -9.82, 7.35], ["Mo", -0.03, -7.38, 6.07], ["Mo", -12.25, -6.14, 4.91], ["Mo", -12.24, -8.54, 4.91], ["Mo", -13.47, -4.91, -2.49], ["Mo", -11.02, -4.89, -2.44], ["Mo", -14.69, -12.31, 6.14], ["Mo", -14.71, -2.46, -1.24], ["Mo", -12.26, -13.52, 4.91], ["Mo", -13.48, -4.9, 2.45], ["Mo", -11.03, -4.91, 2.46], ["Mo", 0.0, -2.46, 1.23], ["Mo", -0.01, -12.29, -6.15], ["Mo", -12.27, -1.24, -0.02], ["Mo", -12.25, -3.68, -0.02], ["Mo", -13.48, -14.76, -2.5], ["Mo", -11.03, -14.76, -2.48], ["Mo", -0.01, -12.29, -3.69], ["Mo", 0.0, -12.29, -1.23], ["Mo", -12.27, -11.13, -4.93], ["Mo", -12.26, -13.51, -4.93], ["Mo", -13.52, -9.84, -7.4], ["Mo", -11.05, -9.84, -7.36], ["Mo", -12.28, -15.98, -0.03], ["Mo", -12.28, -18.44, -0.03]]}, "run_times": ["relaxations with the learned potential PET-MAD, and not DFT, 4 runs (192 atoms): 28 to 38 s each on 4 vCPUs (AMD EPYC, Intel Xeon).", "PBEsol relaxation, in VASP, 4 runs (192 atoms): 812 to 1,863 s each on 32 vCPUs (AMD EPYC, Intel Xeon).", "r²SCAN single point with optical matrix elements, in VASP, 6 runs (192 atoms): 1,149 to 3,076 s each on 32 vCPUs (AMD EPYC, Intel Xeon).", "PBEsol single point with optical matrix elements, in VASP, 6 runs (192 atoms): 1,127 to 1,819 s each on 32 vCPUs (AMD EPYC, Intel Xeon).", "LDA single point with optical matrix elements, in VASP, 6 runs (192 atoms): 914 to 1,809 s each on 32 vCPUs (AMD EPYC, Intel Xeon)."]}